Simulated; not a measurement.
{"material": "Fd-3m HfMo₂(100) on Cmcm ZrSi₂(010)", "family": "joints between two conductors", "design": {"substrate": "ZrSi2", "film": "HfMo2", "fit": 1}, "method": "One abrupt interface between two stoichiometric slabs in vacuum, at 0 K, with the film strained to the substrate. Indices are on the axes of each space group's standard setting. Each crystal was relaxed beforehand in r²SCAN+rVV10 in VASP. The learned potential PET-MAD ranked its faces and endings, and with D3 chose the arrangement, and but for magnetic metals and some other magnets set the film's thinning and inner displacements and each slab's far face, which DFT holds as they are. r²SCAN+rVV10 in our DFT code (PAW, 480 eV, dipole correction) relaxed up to 6 Å on each side of the interface, and the same atoms of each slab alone, for up to three pairs of endings. The values are those of the pair with the highest work of separation less the cost of its two cuts, which is the potential's less what the bare slabs gain in DFT.", "check_against_measurements": {"summary": "The works were compared with published values for 30 pairs. The 6 pairs of solid elements, whose values rest on estimated surface energies, were 0.27 J/m² off (root mean square), but the 24 of a metal on a carbide, nitride or boride, mostly measured as liquid drops and then raised by 28% (the median by which the solid metals' calculated surface energies exceed their liquids' measured surface tensions), were 1.3 J/m² too high on average, and their differences hardly beat predicting none (1.15 against 1.26 J/m²). The work functions of 41 faces, nearly all of elements, were 0.31 eV off, and 0.11 eV too low on average. Works between other compounds, and the distance, are unchecked. About a fifth of the library was added after this comparison: most of its magnets, ordered alloys and semimetals, every crystal of over 24 atoms, and those with Pr, Nd or a noble gas.", "properties": {"work of separation": {"bar": "missed, with an error in a change of 1.18 J/m², against a bar of 0.45 and 1.44 for predicting no change", "least_change_taken_as_resolved": "1.45 J/m²"}, "contact potential": {"bar": "missed, with an error in a change of 0.41 eV, against a bar of 0.30 and 0.82 for predicting no change", "least_change_taken_as_resolved": "0.45 eV"}}}, "warnings": ["Nothing tests how far the two crystals would react in time, or whether this interface could be grown. Other faces, endings or oxygen contents can give very different values."], "caution": "Some of these results are doubtful; see the notes after them.", "substrate": {"formula": "ZrSi2", "space_group": "Cmcm", "lattice_lengths_A": [3.682, 14.811, 3.664], "face": "(010)", "cells_in_the_ending": 1, "outer_planes_before_relaxing": "Si₂, Zr at 2.1 Å, Si at 2.9 Å", "on_the_relaxed_bare_face": "each element's outermost atom lies at a depth of 0.0 Å for Si and 2.2 Å for Zr", "bare_work_function_eV": 5.46}, "film": {"formula": "HfMo2", "space_group": "Fd-3m", "lattice_lengths_A": [7.535, 7.535, 7.535], "face": "(100)", "cells_in_the_ending": 1, "outer_planes_before_relaxing": "Hf, Mo₂ at 0.9 Å, Hf at 1.9 Å, Mo₂ at 2.8 Å", "on_the_relaxed_bare_face": "each element's outermost atom lies at a depth of 0.0 Å for Hf and 0.7 Å for Mo", "note": "The lattice lengths are the unstrained crystal's, and the bare levels the strained film's.", "bare_work_function_eV": 3.87}, "fit": "1 cell of HfMo₂(100) on 2 of ZrSi₂(010), with [01-1] along [101], in 27.0 Å² and 45 atoms; the film is strained by −2.3% and −2.8% in the plane and +2.8% along its normal", "values": {"work_of_separation_J_per_m2": 5.17, "shortest_distance_across_A": 2.43, "contact_potential_eV": -1.6}, "standard_errors": {"work_of_separation_J_per_m2": 0.03, "contact_potential_eV": 0.07, "shortest_distance_across_A": 0.06}, "definitions": {"work_of_separation_J_per_m2": "The energy to part the interface into two relaxed slabs, with the film still strained.", "shortest_distance_across_A": "The shortest distance between an atom of the substrate and one of the film.", "contact_potential_eV": "The film's work function less the substrate's, on the bare faces that join.", "standard_errors": "Rough allowances for tied endings, a field in a slab, charge in r²SCAN's bands or a semimetal's gap on the k-mesh. They aren't statistical, and leave out the method's own error."}, "search": ["the learned potential PET-MAD, with D3's dispersion, relaxed 72 placings of 9 pairs of endings, and has a work of separation of 5.21 J/m² for this one", "ZrSi₂ ends, before relaxing and in one cell of its face, in Si₂, Zr at 2.1 Å, Si at 2.9 Å", "HfMo₂ ends, before relaxing and in one cell of its face, in Hf, Mo₂ at 0.9 Å, Hf at 1.9 Å, Mo₂ at 2.8 Å"], "other_endings": ["in the same DFT with HfMo₂ ending in Mo₂, Hf at 0.9 Å, Mo₂ at 1.9 Å, Hf at 2.8 Å, which ranks 0.08 J/m² behind: contact potential −1.73 eV and work of separation 5.10 J/m², with a bare work function of 3.73 eV for HfMo₂ and Mo–Si nearest across (its joined cell's furthest atom, of Si, moved 0.12 Å)", "in the same DFT with HfMo₂ ending in Mo, Hf at 0.9 Å, Mo₂ at 1.9 Å, Hf at 2.8 Å (the cut goes through a plane of Mo₂, and leaves it partly filled, with Mo), which ranks 0.23 J/m² behind: contact potential −1.85 eV and work of separation 5.25 J/m², with a bare work function of 3.61 eV for HfMo₂ and Mo–Si nearest across (its joined cell's furthest atom, of Mo, moved 1.39 Å; less sure, for a rearranged joined cell)", "another pair of endings ties with the first, in this ranking or in the potential's alone, so its values could have come first"], "bonding": "shortest distance across 2.43 Å (Mo–Si, the film's atom first); contacts within 1.17 times their covalent radii and 0.7 Å of both atoms' shortest: Mo–Si 22.2 per nm² at 2.43–2.84 Å, Hf–Si 33.4 per nm² at 2.66–3.10 Å", "structure": {"cell_A": [[3.664, 3.682, 0.0], [-3.664, 3.682, 0.0], [0.0, 0.0, 40.32]], "symbols": "Zr Si Si Zr Si Si Zr Si Si Zr Si Si Zr Si Si Zr Si Si Zr Si Si Zr Si Si Mo Mo Hf Mo Mo Hf Mo Mo Hf Mo Mo Hf Mo Mo Hf Mo Mo Hf Mo Mo Hf", "substrate_atoms": 24, "positions_from_the_learned_potential_A": [[-0.92, 3.68, 7.09], [0.91, 1.84, 7.42], [-0.92, 5.52, 9.11], [-2.75, 3.68, 10.02], [0.92, 1.84, 12.13], [-0.92, 3.68, 12.13], [-0.92, 5.52, 14.27], [-2.75, 3.68, 15.06], [2.75, 3.68, 16.68], [0.91, 1.86, 17.49], [1.8, 3.05, 20.08], [0.31, 4.87, 20.24], [2.74, 3.68, 7.09], [0.91, 5.52, 7.42], [-0.92, 1.84, 9.11], [0.91, 3.68, 10.02], [0.92, 5.52, 12.13], [2.75, 3.68, 12.13], [-0.92, 1.84, 14.27], [0.92, 3.68, 15.06], [-0.92, 3.69, 16.41], [0.92, 5.52, 17.44], [-0.87, 3.72, 18.66], [-3.08, 3.73, 19.55], [1.79, 4.7, 33.23], [0.19, 3.11, 33.22], [-0.84, 5.75, 32.31], [-1.75, 2.99, 31.42], [0.08, 1.15, 31.42], [1.0, 3.91, 30.43], [-1.75, 4.83, 29.48], [0.08, 6.67, 29.48], [-0.84, 2.07, 28.52], [1.91, 2.99, 27.56], [0.08, 4.83, 27.56], [-2.67, 3.91, 26.59], [1.91, 4.83, 25.64], [0.08, 2.99, 25.64], [-0.84, 5.75, 24.69], [-1.75, 2.98, 23.73], [0.07, 1.15, 23.73], [0.98, 3.89, 22.77], [-1.77, 4.81, 21.77], [0.01, 6.66, 21.87], [-0.84, 2.05, 20.78]], "relaxed_positions_A": [[-0.92, 3.68, 7.09], [0.91, 1.84, 7.42], [-0.92, 5.52, 9.11], [-2.75, 3.68, 10.02], [0.92, 1.84, 12.13], [-0.92, 3.68, 12.13], [-0.92, 5.52, 14.27], [-2.75, 3.68, 15.06], [2.75, 3.68, 16.71], [0.91, 1.86, 17.49], [1.8, 3.01, 20.08], [0.32, 4.85, 20.27], [2.74, 3.68, 7.09], [0.91, 5.52, 7.42], [-0.92, 1.84, 9.11], [0.91, 3.68, 10.02], [0.92, 5.52, 12.13], [2.75, 3.68, 12.13], [-0.92, 1.84, 14.27], [0.92, 3.68, 15.06], [-0.91, 3.7, 16.43], [0.93, 5.53, 17.46], [-0.87, 3.68, 18.7], [-3.14, 3.72, 19.53], [1.8, 4.68, 33.32], [0.19, 3.09, 33.3], [-0.83, 5.73, 32.39], [-1.74, 2.96, 31.5], [0.09, 1.12, 31.5], [1.0, 3.89, 30.51], [-1.74, 4.81, 29.56], [0.09, 6.64, 29.56], [-0.83, 2.05, 28.6], [1.92, 2.96, 27.64], [0.08, 4.8, 27.64], [-2.66, 3.89, 26.67], [1.91, 4.8, 25.7], [0.09, 2.96, 25.7], [-0.83, 5.72, 24.74], [-1.75, 2.96, 23.79], [0.08, 1.12, 23.78], [0.98, 3.87, 22.82], [-1.79, 4.78, 21.8], [0.02, 6.65, 21.88], [-0.85, 2.04, 20.79]], "largest_force_eV_per_A": 0.015}, "notes_on_the_results": {"warnings": ["The joined cell has rearranged, moving an atom of Si in ZrSi₂ by 2.3 Å, and another search could end elsewhere."]}, "run_times": ["structure search with the learned potential PET-MAD and D3 (45 atoms): 183 s on 16 vCPUs (AMD EPYC).", "r²SCAN+rVV10 relaxation of a slab in our DFT code, 7 runs (21 to 45 atoms): 44 to 112 s each on 16 vCPUs (AMD EPYC).", "r²SCAN+rVV10 single point of a slab in our DFT code, 7 runs (21 to 45 atoms): 11 to 82 s each on 16 vCPUs (AMD EPYC)."]}